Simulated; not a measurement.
{"formula": "BaSr4Fe5O15", "space_group": "P4/mmm", "property": "magnetocrystalline anisotropy and orbital moments", "method": {"name": "r²SCAN with spin–orbit coupling, by second variation with a local stand-in for r²SCAN's exchange–correlation kernel in the spins' response", "program": "dft", "known_error": "On 20 ferromagnetic metals in our tests, given their measured structures and orders, it had the measured easy direction for 15 and the anisotropy constant within a factor of two for 10, but another order can reverse its sign."}, "notes": ["The finest k-mesh has 1,296 points, with 161 empty bands and a smearing of 0.1 eV.", "An element's sites are numbered as they come in the structure.", "The remaining notes are on the crystal's structure and ground state.", "r²SCAN+U can choose the wrong magnetic order, or give one to a crystal that really has none."], "caution": "The crystal's structure or ground state is in some doubt; see the notes after the results.", "structure": {"cell": {"a": 3.871, "c": 19.375}, "sites": [["Ba", "1a", 0, 0, 0], ["Sr", "2g", 0, 0, 0.203], ["Sr", "2g", 0, 0, 0.401], ["Fe", "1d", 0.5, 0.5, 0.5], ["Fe", "2h", 0.5, 0.5, 0.1034], ["Fe", "2h", 0.5, 0.5, 0.302], ["O", "1c", 0.5, 0.5, 0], ["O", "2e", 0, 0.5, 0.5], ["O", "2h", 0.5, 0.5, 0.2038], ["O", "2h", 0.5, 0.5, 0.4011], ["O", "4i", 0, 0.5, 0.1057], ["O", "4i", 0, 0.5, 0.3025]], "relaxed_in": "r²SCAN+U (U = 2.5 eV on Fe)", "starting_structure": "a calculated one from the Materials Project"}, "values": {"anisotropy_constant_MJ_per_m3": null}, "ground_state": {"method": "r²SCAN+U", "program": "dft", "energy_above_hull_meV_per_atom": 11, "magnetic_order": "ferromagnetic"}, "notes_on_the_results": {"notes": ["None of the figures below is given as a value, since it is an oxide or a halide that comes out as a metal, which is often false and then spoils the anisotropy.", "Spin–orbit coupling is added to the collinear state by second variation. In r²SCAN the spin moments within atomic spheres are Fe1 3.22, Fe2 3.28, Fe3 3.19, O1 0.15, O2 0.13, O3 0.14, O4 0.14, O5 0.15, O6 0.13 μB. This calculation leaves out the U, so its moments and gap differ from the ground state's. The net spin moment gives μ₀M = 0.80 T.", "The easy axis comes out as c. Spins at right angles to it, along a, cost 0.0025 meV per magnetic atom more, so K = 0.0068 MJ/m³, to within about 0.0256 from the k-points and their smearing.", "Orbital moments within atomic spheres, in second variation, with the spins along c and then along a, and positive where parallel to the atom's spin: Fe1 0.010 and 0.009; Fe2 0.011 and 0.011; Fe3 0.010 and 0.009; O1 −0.002 and 0.003; O2 0.003 and 0.001; O3 0.000 and 0.003; O4 −0.001 and 0.003; O5 0.003 and 0.001; O6 0.003 and 0.001 μB.", "The remaining notes are on the crystal's structure and ground state.", "The Fe ions lie on a symmetry axis and, by a rough count from the net moment, may have their d level partly filled, and no run started from a Jahn–Teller distortion that alternates from ion to ion. So r²SCAN+U could have missed a gap that needs such a distortion, or an order of the orbitals or charges.", "The crystal comes out as a metal with its U, which suits insulators: a U favours moments, and an order of charges or orbitals that would open a gap can be missed."]}, "run_times": {"this_property": ["r²SCAN single point with force-theorem magnetic anisotropy, 2 runs (25 atoms, 162 k-points, spin-polarised): 74 s and 3.3 min (1,296-point k-mesh for the non-self-consistent bands) on 16 vCPUs (AMD EPYC).", "pymatgen, Ewald sums of magnetic dipoles: 1 s on 4 vCPUs (Intel Xeon).", "Together these used 72 vCPU-minutes."]}}